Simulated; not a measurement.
{"formula": "CoRhPt", "space_group": "C2/m", "property": "relaxed structure and formation energy", "method": {"name": "r²SCAN", "program": "dft", "known_error": "On magnetic metals in our tests, it missed measured formation enthalpies by 0.08 eV per atom and volumes by 2% on average. Its competing phases and elements may have used any of our builds. Put on one zero, their energies agreed within 0.13 meV per atom in nine of ten, but about one magnetic run in fifty ended in another state."}, "notes": ["A learned potential took the relaxation's first steps, and DFT finished it. No distortion of lower symmetry was looked for, except any that an order of spins or orbitals brings, so the crystal may be unstable against one.", "The values with spin–orbit coupling rest on a further run, with no atom moved and the spins started along c. All the others leave it out.", "The hull is built from a list of measured and predicted phases of these elements, in the same method. Most of those were relaxed by a learned potential and then loosely by DFT, which in a few left the potential's cell as it was.", "In our tests the cohesive energies of 22 transition metals missed by 0.4 eV per atom on average, and a compound carries its elements' errors in proportion.", "The states at the Fermi level are averaged over about 0.1 eV.", "The formation energy is relative to ferromagnetic fcc Co (lower in r²SCAN than its usual form), fcc Rh and fcc Pt.", "Our list of phases has no other structure of this formula, so none was compared.", "r²SCAN puts the magnetic metals Cr, Fe and Co too low in energy beside many of their compounds, so one that has been made can seem unstable, most of all where that element is among its competing phases. In our tests, the formation energies of CoSb, Co₂P, Zr₂Co, HfCo₂, FeGe, FeSi and Cr₃Si lay about 0.1 to 0.2 eV per atom above measured ones, but those of Pt's alloys with Cr or Fe (CrPt₃, FePt, FePt₃ and Fe₃Pt) lay about as far below.", "The magnetic orders were compared without spin–orbit coupling, which is strong on Rh, and can change which is lowest.", "r²SCAN can give a metal moments that are too large, or that the real one lacks, and can choose the wrong order."], "values": {"formation_energy_eV_per_atom": -0.069, "energy_above_hull_meV_per_atom": 24, "cohesive_energy_eV_per_atom": 5.35, "band_gap_eV": 0.0, "states_at_fermi_level_per_eV_per_atom": 0.73, "unenhanced_sommerfeld_coefficient_mJ_per_K2_per_mol_of_atoms": 1.72, "density_g_per_cm3": 14.57, "volume_Å3_per_atom": 13.56, "magnetic_order": "ferromagnetic", "kind_of_order_is_decided_in_this_method": true, "net_moment_μB_per_formula_unit": 3.44, "formation_energy_with_spin_orbit_eV_per_atom": -0.063, "band_gap_with_spin_orbit_eV": 0.0, "states_at_fermi_level_with_spin_orbit_per_eV_per_atom": 0.75, "dimensions_of_bonding": 3, "is_polar": false, "nearest_neighbours_Å": {"Co–Co": 2.52, "Co–Rh": 2.54, "Co–Pt": 2.61}, "neighbours": {"Co": "4 Co (1 at 2.52, 2 at 2.71 and 1 at 2.91 Å), 4 Rh (2 at 2.54 and 2 at 2.56 Å) and 4 Pt (2 at 2.61 and 2 at 2.65 Å) [cuboctahedron]", "Rh": "4 Co (2 at 2.54 and 2 at 2.56 Å), 4 Rh (2 at 2.71 and 2 at 2.78 Å) and 4 Pt (2 at 2.72 and 2 at 2.80 Å) [cuboctahedron]", "Pt": "4 Co (2 at 2.61 and 2 at 2.65 Å), 4 Pt (2 at 2.71 and 2 at 2.84 Å) and 4 Rh (2 at 2.72 and 2 at 2.80 Å) [cuboctahedron]"}, "lowest_mixture_of_other_formulas": [{"formula": "CoPt2", "space_group": "I4/mmm", "share_of_atoms": 0.4, "formation_energy_eV_per_atom": -0.152, "structure_is_from": "Alexandria"}, {"formula": "Rh", "share_of_atoms": 0.333}, {"formula": "Co3Pt", "space_group": "P6_3/mmc", "share_of_atoms": 0.267, "formation_energy_eV_per_atom": -0.117, "structure_is_from": "the Materials Project"}], "energy_above_that_mixture_meV_per_atom": 24}, "structure": {"cell": {"a": 11.379, "b": 2.708, "c": 5.435, "beta": 103.77}, "sites": [["Co", "4i", 0.002, 0, 0.2688], ["Rh", "4i", 0.3408, 0, 0.419], ["Pt", "4i", 0.3444, 0, 0.9213]], "relaxed_in": "r²SCAN", "before_relaxation": {"source": "a calculated one from the Alexandria database", "space_group": "C2/m", "cell": {"a": 11.516, "b": 2.717, "c": 5.44, "beta": 103.69}, "sites": [["Co", "4i", 0.0014, 0, 0.2699], ["Rh", "4i", 0.3383, 0, 0.4192], ["Pt", "4i", 0.345, 0, 0.923]]}}, "run_times": {"relaxation_and_ground_state": ["The learned potential PET-OMat, first guess at the structure, which DFT may not use (6 atoms): 8 s on 4 vCPUs (AMD EPYC).", "r²SCAN single point, 9 runs (6 atoms): from 15 s (120 k-points, spin-polarised) to 57 s (450 k-points, spin-polarised, light settings) on 4 vCPUs (Intel Xeon), summing to 5.0 min.", "r²SCAN single point, 22 runs (spin-polarised): from 6 s (12 atoms, 225 k-points, light settings) to 54 s (12 atoms, 600 k-points) on 16 vCPUs, summing to 7.6 min.", "r²SCAN relaxation, 7 runs (spin-polarised): from 9 s (12 atoms, 252 k-points, 5 steps) to 82 s (12 atoms, 300 k-points, 7 steps) on 16 vCPUs, summing to 4.4 min.", "r²SCAN single point with band energies, 2 runs (6 atoms, 1,200 k-points, bands at 399 k-points, spin-polarised): 31 to 35 s each on 16 vCPUs (Intel Xeon).", "r²SCAN single point with density of states (6 atoms, 270 k-points, 2,160-point k-mesh for the density of states, spin-polarised): 21 s on 16 vCPUs (Intel Xeon).", "r²SCAN+SOC single point with density of states (6 atoms, 270 k-points, 2,160-point k-mesh for the density of states): 27 s on 16 vCPUs (AMD EPYC).", "Together these used 4.1 vCPU-hours."]}}